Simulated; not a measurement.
{"formula": "Ca3Ag2Au", "space_group": "P4/mmm", "property": "optical response and colour of a metal", "method": {"name": "r²SCAN", "program": "dft", "known_error": "In our tests on 21 metals, its reflectance near 633 nm missed the measured one by 4 percentage points in the median, but by 19 to 28 in copper, TiN and AuAl₂, and in an earlier test by 38 in VN."}, "notes": ["The spectrum is that of independent particles, without local fields or spin–orbit coupling. The free electrons' damping isn't calculated, but taken as 0.1 eV. The transitions between bands are smeared by 0.1 eV, and their lifetimes, which would smooth peaks and dips, are left out.", "A reflectance is a flat surface's at normal incidence, and the colour is that of its mirror reflection in daylight. They and ε are means over polarisations. The film is free-standing and has that mean ε, and the sunlight is AM1.5G. The sphere is far smaller than the wavelength, and a value for a range is a mean over photon energy.", "r²SCAN puts the filled d bands of Ag too high, so any transitions from them begin too low, in a true metal by some tenths of an eV.", "The lowest plasmon is taken as the first energy at which ε₁ rises through zero with an ε₂ under 2, or under 5 if that zero is sharp. The strongest peak of energy loss can lie far higher. Over 8 eV ε₁ often grazes zero, so the plasmon can be many eV wide, and another zero could have counted. Its energy hasn't been tested against measurement."], "structure": {"cell": {"a": 3.66, "c": 10.972}, "sites": [["Ca", "1a", 0, 0, 0], ["Ca", "2g", 0, 0, 0.3409], ["Ag", "2h", 0.5, 0.5, 0.168], ["Au", "1d", 0.5, 0.5, 0.5]], "relaxed_in": "r²SCAN", "starting_structure": "a calculated one from the Alexandria database"}, "values": {"unscreened_plasma_energy_of_free_electrons_eV": 6.14, "polarisation_of_plasmon_and_onset": "none, as they are those of the mean ε", "lowest_plasmon_eV": 10.33, "interband_onset_eV": null, "reflectance_percent": {"450 nm": 50, "550 nm": 58, "633 nm": 65, "650 nm": 64}, "permittivity_at_633_nm": {"ε1": -7.6, "ε2": 7.7}, "interband_ε2": {"0.5 eV": 10, "0.75 eV": 4.2, "1 eV": 3.3, "1.25 eV": 3.6, "1.5 eV": 6.1, "2 eV": 6.7, "3 eV": 4.3, "5 eV": 3.5}, "plasmonic_quality_−ε1/ε2_at_633_nm": 0.98, "colour_CIELAB": {"L*": 81, "a*": 3, "b*": 9, "C*": 9}, "sunlight_absorbed_by_an_opaque_piece_percent": 29, "daylight_through_a_10_nm_film_percent": 51, "width_of_hyperbolic_range_eV": 0.0, "absorption_of_a_small_sphere_in_water_um2_per_um3": {"400 to 700 nm": 45, "700 to 1350 nm": 7.1}, "mean_interband_ε2_from_800_to_2500_nm": 4.6}, "ground_state": {"method": "r²SCAN", "program": "dft", "energy_above_hull_meV_per_atom": 33, "magnetic_order": "none"}, "notes_on_the_results": {"notes": ["The free electrons' plasma energy is 6.14 eV (6.1 across c and 6.2 along c). The mean ε₁ first rises through zero at 3.95 eV, but with an ε₂ of 2.5 that is too damped to count as a plasmon. With such a loss a zero counts only if its width is under a fifth of its energy, and this one's width is 1.00 eV. The lowest zero that is sharp, or has little loss, is the plasmon at 10.33 eV. By axis, the lowest plasmons are: none under 8 eV (a zero at 3.99 eV is too damped) across c and 3.90 eV along c.", "Up to 8 eV, the mean ε₂ of the transitions between bands has local peaks of 7.5 at 1.8 eV and 4.8 at 4.6 eV. It is already over 1 at 0.3 eV, the lowest energy that is looked at, so no onset is given. A clear window, in which it stays under 1 just above the plasmon, is looked for only where the plasmon lies under 5 eV.", "At 633 nm, by axis, ε is −8.3 + 6.8i across c and −6.0 + 9.6i along c. Depending on the polarisation, it reflects 68% across c and 58% along c, a contrast of 10 points.", "Between 0.5 and 5 eV, a small sphere of it in water absorbs with its most prominent peak at 3.56 eV, where its cross-section for each volume is 83 μm² per μm³ and ε is −1.5 + 3.3i for the polarisation that absorbs most. The sphere's plasmon needs ε₁ near −3.5 and a small ε₂.", "From 7.61 eV to 8 eV, the highest that is looked at, ε₁ is negative for one polarisation and positive for another, and that is the widest of several such stretches. But to count as hyperbolic it has to be larger in size than ε₂ in both, and no such range is 0.05 eV wide. Within that stretch it comes nearest at 7.68 eV, where ε is 0.17 + 3.2i across c and −0.18 + 3.4i along c."]}, "run_times": {"this_property": ["r²SCAN single point with independent-particle optics (6 atoms, 392 k-points, 103 bands, k·p interpolation between the k-points): 2.0 min on 4 vCPUs (Intel Xeon)."]}}